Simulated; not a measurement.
{"formula": "Mg10Zn3In3", "space_group": "P-62m", "property": "electric field gradients and quadrupole couplings", "method": {"name": "r²SCAN", "program": "dft", "known_error": "In our tests on 74 crystals, 83 quadrupole couplings of various elements lay typically 10% from the measured ones, and within 25% four times in five, though small ones can be far off."}, "notes": ["The gradients are for atoms at rest. Vzz is the tensor's principal value of largest size. A coupling is the size of eQVzz/h, for the isotope's tabulated quadrupole moment Q (Stone, IAEA, INDC(NDS)-0833, 2021). A site's number counts its element's sites in the structure's order.", "Spin–orbit coupling is left out, which can move the gradients at and beside In. In our tests it moved some heavy elements' by next to nothing, and Bi's in Bi₂Se₃ by over half."], "caution": "Some of these results are doubtful; see the notes after them.", "structure": {"cell": {"a": 8.295, "c": 5.726}, "sites": [["Mg", "3f", 0.2418, 0, 0], ["Mg", "3g", 0.7563, 0, 0.5], ["Mg", "4h", "1/3", "2/3", 0.243], ["Zn", "3f", 0.6003, 0, 0], ["In", "3g", 0.3973, 0, 0.5]], "relaxed_in": "r²SCAN", "starting_structure": "a guess, made by putting other elements into a known structure and scaling its cell"}, "values": {"sites": {"Mg1": {"Vzz_1e21_V_per_m2": -0.67, "asymmetry": 0.2, "isotope": "25Mg", "quadrupole_coupling_size_MHz": 3.24, "highest_NQR_line_MHz": 0.965}, "Mg2": {"Vzz_1e21_V_per_m2": -1.09, "asymmetry": 0.3, "isotope": "25Mg", "quadrupole_coupling_size_MHz": 5.23, "highest_NQR_line_MHz": 1.54}, "Mg3": {"Vzz_1e21_V_per_m2": -0.6, "asymmetry": 0.0, "isotope": "25Mg", "quadrupole_coupling_size_MHz": 2.9, "highest_NQR_line_MHz": 0.869}, "Zn": {"Vzz_1e21_V_per_m2": 2.27, "asymmetry": 0.35, "isotope": "67Zn", "quadrupole_coupling_size_MHz": 6.68, "highest_NQR_line_MHz": 1.96}, "In": {"Vzz_1e21_V_per_m2": 8.27, "asymmetry": 0.65, "Vzz_axis": "along c", "isotope": "115In", "quadrupole_coupling_size_MHz": 154, "highest_NQR_line_MHz": 24.8}}}, "ground_state": {"method": "r²SCAN", "program": "dft", "energy_above_hull_meV_per_atom": 72, "magnetic_order": "none"}, "notes_on_the_results": {"notes": ["At In, a coarser mesh of k-points changes the gradient by 6%.", "By Löwdin's projections, In's p orbital along the axis of Vzz holds 1.24 electrons, and the two across it 1.28 each on average. These counts move charge from anions to cations, so they compare only between sites with like neighbours, and to about 0.03 electron. In our tests an imbalance of under 0.2 electron followed the gradient poorly.", "At Mg1, Mg2, Mg3 and Zn, a coarser mesh of k-points may change the gradient by up to a quarter, or by 0.04 × 10²¹ V/m² where it is small."]}, "run_times": {"this_property": ["r²SCAN single point with electric field gradients (16 atoms, 704 k-points): 19 s on 16 vCPUs (AMD EPYC).", "r²SCAN single point with electric field gradients (16 atoms, 324 k-points): 39 s on 4 vCPUs (AMD EPYC).", "r²SCAN single point (16 atoms, 324 k-points): 75 s on 4 vCPUs (Intel Xeon).", "Together these used 13 vCPU-minutes."]}}